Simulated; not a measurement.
{"formula": "HfZn2Si", "space_group": "P4/mmm", "property": "plasma frequency and Fermi velocity", "method": {"name": "r²SCAN", "program": "The DFT code and BoltzTraP2 26.3.1", "known_error": "In our tests on 28 metals, its plasma frequencies missed the measured ones by 13% in the median and were mostly too high, most of all in the magnets Fe and FeSn, at 1.7 and 2.6 times the measured."}, "notes": ["BoltzTraP2 interpolated the bands from 294 irreducible k-points. The sums over the Fermi surface are at 300 K, without spin–orbit coupling. The plasma frequency is Drude's, unscreened. All electrons are taken to have one mean free path λ, which isn't calculated. Correlations that make electrons heavier are left out."], "values": {"plasma_frequency_eV": 6.23, "rms_fermi_velocity_1e5_m_per_s": 8.98, "resistivity_times_mean_free_path_1e-16_ohm_m2": 12.5, "lowest_plasma_frequency_eV": 5.56, "highest_plasma_frequency_eV": 6.54, "resistivity_times_mean_free_path_along_best_axis_1e-16_ohm_m2": 11.4, "resistivity_times_mean_free_path_along_worst_axis_1e-16_ohm_m2": 15.5}, "structure": {"cell": {"a": 3.877, "c": 4.097}, "sites": [["Hf", "1a", 0, 0, 0], ["Zn", "2e", 0, 0.5, 0.5], ["Si", "1c", 0.5, 0.5, 0]], "relaxed_in": "r²SCAN", "starting_structure": "a calculated one from the Alexandria database"}, "ground_state": {"method": "r²SCAN", "program": "dft", "energy_above_hull_meV_per_atom": 107, "magnetic_order": "none"}, "notes_on_the_results": {"notes": ["The plasma frequency is 6.54 eV in the ab plane and 5.56 along c, with a root mean square of 6.23. On their own k-mesh, these sums have 0.28 states per eV and atom at the Fermi level.", "The resistivity times λ is 11.4 × 10⁻¹⁶ Ω m² in the ab plane and 15.5 along c, with a harmonic mean of 12.5."]}, "run_times": {"this_property": ["r²SCAN single point with band energies, 3 runs (4 atoms, 686 k-points): from 12 s (bands at 120 k-points) to 14 s (bands at 294 k-points) on 4 vCPUs (Intel Xeon), summing to 39 s.", "BoltzTraP2, band interpolation and Boltzmann transport, 2 runs (4 atoms, 3 bands): 7 s (120 irreducible k-points) and 7 s (294 irreducible k-points) on 4 vCPUs (AMD EPYC).", "Together these used 3.5 vCPU-minutes."]}}